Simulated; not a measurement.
{"material": "LaPd₃ on Ge(001)", "family": "metallic compounds on silicon and germanium", "design": {"semiconductor": "Ge", "face": "(001)", "contact": "LaPd3"}, "name": "LaPd₃ on Ge(001)", "semiconductor": "Ge", "semiconductor_face": "(001)", "contact": "LaPd3", "contact_structure": "relaxed from COD 1523422", "contact_space_group": "Pm-3m", "spin": "none, so any magnetic order is left out", "terminating_element": null, "segregated_element": null, "method": "Periodic cells of alternating semiconductor and contact, each with two interfaces and its own orientation of the contact, which takes the strain. The learned potential PET-MAD chose each cell's endings and arrangement. Our DFT code then relaxed all but the semiconductor's middle in r²SCAN (PAW, 480 eV). A barrier joins r²SCAN's Fermi level to the bulk's HSE06 band edges through the electrostatic potential in that middle, with spin–orbit coupling in the valence edge. It and the interface energy are means of the cell's two interfaces. The interface energy is against the bulk semiconductor and the strained contact, whose strain energy is the learned potential's, at the chemical potentials given, which are in the middle of any range that is left free, and against the pure element for any added atoms. That with no reservoir has each cell at the potentials that favour it least, of those that the two crystals allow. A relaxation has settled once its forces are under 0.12 eV/Å and the next step promises under 0.03 eV, or once they are under 0.35 eV/Å and two steps have gained under 0.03 eV.", "check_against_measurements": {"summary": "This method failed its comparison with measurements on such contacts. Against published barriers of 12 compound contacts on Si and Ge, half of them sputtered nitrides and most with one reading, it was 0.30 eV off (root mean square). The difference between two contacts was 0.36 eV off, which is worse than the 0.26 eV of predicting none, and had the right sign in only 7 of 18 pairs that differ by 0.2 eV or more. Three of the nitrides, including the worst miss, had an amorphous layer at the interface, which the calculation lacks, but it fails without them too. SiGe and interface energies are unchecked. So these values are this method's, and aren't known to be a real contact's.", "properties": {}}, "known_limit": "In the comparison with measurements, six of the seven contacts on Ge whose electron barriers were calculated under 0.35 eV measure 0.49 to 0.60 eV. So a low calculated electron barrier on Ge, or a high one for holes, is probably not a real contact's.", "notes": ["every interface is clean and at 0 K; the search lets the outer 3 to 4 Å of each crystal mix, which for a reactive metal can take up most or all of the contact, as that may be only 11 Å thick", "the search is short and can miss the lowest arrangement, and the barriers have no image lowering or band bending", "the k-mesh is shifted to leave out the zone's centre, so states at a band's very edge aren't sampled; a negative barrier means that the Fermi level lies in the band, and its size is rough", "VASP supplied the band edges' small steps from the k-mesh to the true extrema, and the spin–orbit shift"], "caution": "Some of these results are doubtful; see the notes after them.", "electron_barrier_eV": 0.43, "hole_barrier_eV": 0.22, "hse06_band_gap_eV": 0.65, "interface_energy_J_per_m2": -0.06, "interface_energy_with_no_reservoir_J_per_m2": 0.34, "values_are": "means over the cells", "cells_without_a_result": 0, "barrier_standard_error_eV": 0.1, "barrier_standard_error_is": "from these cells' scatter", "chemical_potentials_against_the_elements_eV": {"Ge": 0.0, "La": -1.66, "Pd": -0.55}, "cells": [{"contact_face": "(110)", "contact_strains_percent": [1.3, -4.5], "area_angstrom2": 96.6, "formula": "Ge92La20Pd52", "electron_barrier_eV": 0.44, "hole_barrier_eV": 0.22, "interface_energy_J_per_m2": -0.07, "depth_of_the_deepest_atom_whose_bonding_differs_from_the_bulks_angstrom": 4.3, "k_mesh": [4, 2, 1], "largest_force_eV_per_angstrom": 0.086, "relaxation_settled": true, "thickest_mixed_layer_angstrom": 1.6, "contact_atoms": 72, "contact_atoms_over_3.6_angstrom_from_the_semiconductors": 36, "structure_from_the_learned_potential": {"lattice_angstrom": [[8.027, 0.0, 0.0], [0.0, 12.04, 0.0], [-2.017, -4.094, 35.893]], "species": ["Pd", "Pd", "Pd", "Pd", "La", "La", "La", "La", "Pd", "Pd", "Pd", "Pd", "Pd", "Pd", "Pd", "Pd", "Pd", "Pd", "Ge", "Ge", "La", "La", "La", "La", "Ge", "Ge", "Pd", "Pd", "Ge", "Ge", "Ge", "Ge", "Ge", "Ge", "Ge", "Ge", "Ge", "Ge", "Ge", "Ge", "Ge", "Ge", "Ge", "Ge", "Ge", "Ge", "Ge", "Ge", "Ge", "Ge", "Ge", "Ge", "Ge", "Ge", "Ge", "Ge", "Ge", "Ge", "Ge", "Ge", "Ge", "Ge", "Ge", "Ge", "Ge", "Ge", "Ge", "Ge", "Ge", "Ge", "Ge", "Ge", "Ge", "Ge", "Ge", "Ge", "Ge", "Ge", "Ge", "Ge", "Ge", "Ge", "Ge", "Ge", "Ge", "Ge", "Ge", "Ge", "Ge", "Ge", "Ge", "Ge", "Ge", "Ge", "Ge", "Ge", "Ge", "Ge", "Ge", "Ge", "Ge", "Ge", "Ge", "Ge", "Ge", "Ge", "Ge", "Ge", "Ge", "Ge", "Ge", "Ge", "Pd", "Pd", "Ge", "Ge", "La", "La", "La", "La", "Ge", "Ge", "Pd", "Pd", "Pd", "Pd", "Pd", "Pd", "Pd", "Pd", "Pd", "Pd", "La", "La", "La", "La", "Pd", "Pd", "Pd", "Pd", "Pd", "Pd", "Pd", "Pd", "Pd", "Pd", "Pd", "Pd", "Pd", "Pd", "Pd", "Pd", "La", "La", "La", "La", "Pd", "Pd", "Pd", "Pd", "Pd", "Pd", "Pd", "Pd"], "cartesian_positions_angstrom": [[8.029, 11.175, -14.223], [4.016, 11.175, -14.223], [4.017, 4.98, -14.202], [8.03, 4.98, -14.202], [4.017, 2.047, -14.312], [8.03, 2.046, -14.311], [4.016, 8.07, -13.972], [8.029, 8.069, -13.971], [2.007, 9.96, -12.851], [6.021, 9.96, -12.851], [2.009, 6.209, -12.795], [6.021, 6.209, -12.795], [6.023, 3.51, -12.683], [2.009, 3.511, -12.683], [2.01, 0.599, -12.665], [6.023, 0.599, -12.665], [4.014, 2.048, -11.327], [8.027, 2.046, -11.327], [6.023, 8.117, -11.183], [2.01, 8.117, -11.183], [8.027, 5.09, -10.89], [4.014, 5.093, -10.889], [4.016, 10.973, -10.858], [8.029, 10.968, -10.854], [6.021, 2.088, -9.992], [2.008, 2.088, -9.992], [8.028, 8.033, -9.693], [4.014, 8.031, -9.693], [2.011, 11.995, -8.603], [6.024, 11.995, -8.603], [6.024, 7.058, -8.48], [2.01, 7.058, -8.48], [6.025, 4.352, -8.464], [2.011, 4.352, -8.464], [4.019, 7.985, -7.151], [8.032, 7.985, -7.151], [4.018, 0.021, -7.176], [8.031, 0.021, -7.176], [4.018, 4.062, -7.061], [8.031, 4.062, -7.061], [4.014, 2.0, -5.701], [4.014, 6.046, -5.633], [4.014, 10.048, -5.73], [0.0, 2.0, -5.701], [0.001, 6.046, -5.633], [0.001, 10.048, -5.73], [6.02, 10.033, -4.257], [6.02, 2.007, -4.257], [6.02, 6.02, -4.257], [2.007, 10.033, -4.257], [2.007, 2.007, -4.257], [2.007, 6.02, -4.257], [6.02, 12.04, -2.838], [6.02, 4.013, -2.838], [6.02, 8.027, -2.838], [2.007, 12.04, -2.838], [2.007, 4.013, -2.838], [2.007, 8.027, -2.838], [0.0, 8.027, -1.419], [0.0, 0.0, -1.419], [0.0, 4.013, -1.419], [4.013, 8.027, -1.419], [4.013, 0.0, -1.419], [4.013, 4.013, -1.419], [0.0, 10.033, 0.0], [0.0, 2.007, 0.0], [0.0, 6.02, 0.0], [4.013, 10.033, 0.0], [4.013, 2.007, 0.0], [4.013, 6.02, 0.0], [2.007, 6.02, 1.419], [2.007, 10.033, 1.419], [2.007, 2.007, 1.419], [6.02, 6.02, 1.419], [6.02, 10.033, 1.419], [6.02, 2.007, 1.419], [2.007, 8.027, 2.838], [2.007, 12.04, 2.838], [2.007, 4.013, 2.838], [6.02, 8.027, 2.838], [6.02, 12.04, 2.838], [6.02, 4.013, 2.838], [4.013, 4.013, 4.257], [4.013, 8.027, 4.257], [4.013, 0.0, 4.257], [8.027, 4.013, 4.257], [8.027, 8.027, 4.257], [8.027, 0.0, 4.257], [4.01, 6.014, 5.637], [4.009, 10.032, 5.7], [4.013, 2.014, 5.726], [8.024, 6.014, 5.636], [8.023, 10.032, 5.7], [8.026, 2.014, 5.726], [6.016, 5.991, 7.025], [2.003, 5.991, 7.025], [2.001, 10.043, 7.136], [6.015, 10.042, 7.136], [2.005, 1.988, 7.192], [6.019, 1.988, 7.192], [6.014, 7.966, 8.468], [2.0, 7.966, 8.468], [1.999, 4.07, 8.575], [6.013, 4.07, 8.576], [2.002, 12.006, 8.628], [6.016, 12.006, 8.628], [8.02, 7.67, 9.869], [4.006, 7.67, 9.87], [8.021, 4.99, 9.897], [4.007, 4.99, 9.897], [4.008, 12.068, 10.057], [8.021, 12.068, 10.057], [2.003, 4.035, 11.119], [6.016, 4.036, 11.119], [4.008, 9.919, 11.412], [8.022, 9.918, 11.412], [1.998, 1.093, 12.301], [6.011, 1.088, 12.304], [6.01, 6.965, 12.318], [1.997, 6.965, 12.319], [4.01, 3.937, 12.605], [8.023, 3.937, 12.605], [2.001, 10.02, 12.75], [6.014, 10.019, 12.75], [4.008, 11.463, 14.101], [8.022, 8.545, 14.098], [8.021, 11.463, 14.101], [4.008, 8.545, 14.098], [4.006, 5.845, 14.219], [8.02, 5.845, 14.219], [8.02, 2.102, 14.286], [4.007, 2.103, 14.286], [6.014, 3.99, 15.409], [2.0, 3.99, 15.41], [2.001, 10.006, 15.736], [6.014, 10.005, 15.737], [6.014, 7.077, 15.624], [2.001, 7.077, 15.625], [2.001, 0.881, 15.654], [6.014, 0.881, 15.654], [4.005, 11.524, 17.206], [4.006, 5.439, 17.089], [8.018, 11.524, 17.206], [8.019, 5.439, 17.089], [4.005, 8.478, 17.19], [4.006, 2.531, 17.115], [8.019, 8.478, 17.19], [8.02, 2.531, 17.115], [1.999, 9.999, 18.658], [2.001, 3.982, 18.66], [6.012, 9.999, 18.659], [6.014, 3.982, 18.66], [2.0, 6.913, 18.653], [2.0, 1.046, 18.669], [6.013, 6.913, 18.653], [6.013, 1.046, 18.669], [4.004, 8.472, 20.109], [4.004, 2.522, 20.227], [8.017, 8.472, 20.109], [8.018, 2.522, 20.227], [4.006, 5.432, 20.211], [4.006, 11.522, 20.127], [8.019, 5.432, 20.211], [8.019, 11.522, 20.127]]}, "structure_relaxed_in_r2scan": {"lattice_angstrom": [[8.027, 0.0, 0.0], [0.0, 12.04, 0.0], [-2.015, -4.033, 35.933]], "species": ["Pd", "Pd", "Pd", "Pd", "La", "La", "La", "La", "Pd", "Pd", "Pd", "Pd", "Pd", "Pd", "Pd", "Pd", "Pd", "Pd", "Ge", "Ge", "La", "La", "La", "La", "Ge", "Ge", "Pd", "Pd", "Ge", "Ge", "Ge", "Ge", "Ge", "Ge", "Ge", "Ge", "Ge", "Ge", "Ge", "Ge", "Ge", "Ge", "Ge", "Ge", "Ge", "Ge", "Ge", "Ge", "Ge", "Ge", "Ge", "Ge", "Ge", "Ge", "Ge", "Ge", "Ge", "Ge", "Ge", "Ge", "Ge", "Ge", "Ge", "Ge", "Ge", "Ge", "Ge", "Ge", "Ge", "Ge", "Ge", "Ge", "Ge", "Ge", "Ge", "Ge", "Ge", "Ge", "Ge", "Ge", "Ge", "Ge", "Ge", "Ge", "Ge", "Ge", "Ge", "Ge", "Ge", "Ge", "Ge", "Ge", "Ge", "Ge", "Ge", "Ge", "Ge", "Ge", "Ge", "Ge", "Ge", "Ge", "Ge", "Ge", "Ge", "Ge", "Ge", "Ge", "Ge", "Ge", "Ge", "Ge", "Pd", "Pd", "Ge", "Ge", "La", "La", "La", "La", "Ge", "Ge", "Pd", "Pd", "Pd", "Pd", "Pd", "Pd", "Pd", "Pd", "Pd", "Pd", "La", "La", "La", "La", "Pd", "Pd", "Pd", "Pd", "Pd", "Pd", "Pd", "Pd", "Pd", "Pd", "Pd", "Pd", "Pd", "Pd", "Pd", "Pd", "La", "La", "La", "La", "Pd", "Pd", "Pd", "Pd", "Pd", "Pd", "Pd", "Pd"], "cartesian_positions_angstrom": [[8.028, 11.115, -14.212], [4.015, 11.115, -14.211], [4.014, 4.958, -14.238], [8.028, 4.958, -14.238], [4.015, 2.008, -14.357], [8.028, 2.008, -14.357], [4.014, 8.029, -14.032], [8.028, 8.029, -14.032], [2.008, 9.899, -12.807], [6.022, 9.899, -12.807], [2.008, 6.176, -12.823], [6.021, 6.176, -12.823], [6.021, 3.465, -12.731], [2.008, 3.465, -12.731], [2.008, 0.568, -12.681], [6.021, 0.568, -12.681], [4.014, 2.018, -11.331], [8.028, 2.017, -11.331], [6.021, 8.021, -11.21], [2.008, 8.021, -11.21], [8.028, 5.032, -10.96], [4.015, 5.032, -10.96], [4.015, 10.985, -10.905], [8.028, 10.984, -10.904], [6.021, 2.102, -10.014], [2.008, 2.102, -10.014], [8.028, 8.035, -9.648], [4.014, 8.035, -9.648], [2.008, 12.013, -8.614], [6.02, 12.013, -8.614], [6.021, 7.11, -8.503], [2.008, 7.11, -8.503], [6.02, 4.37, -8.496], [2.007, 4.37, -8.496], [4.014, 8.011, -7.096], [8.027, 8.011, -7.096], [4.014, 0.035, -7.165], [8.028, 0.034, -7.165], [4.014, 4.058, -7.071], [8.027, 4.058, -7.071], [4.013, 2.006, -5.69], [4.014, 6.037, -5.638], [4.013, 10.074, -5.703], [0.0, 2.006, -5.691], [0.0, 6.037, -5.638], [0.0, 10.074, -5.703], [6.02, 10.033, -4.257], [6.02, 2.007, -4.257], [6.02, 6.02, -4.257], [2.007, 10.033, -4.257], [2.007, 2.007, -4.257], [2.007, 6.02, -4.257], [6.02, 12.04, -2.838], [6.02, 4.013, -2.838], [6.02, 8.027, -2.838], [2.007, 12.04, -2.838], [2.007, 4.013, -2.838], [2.007, 8.027, -2.838], [0.0, 8.027, -1.419], [0.0, 0.0, -1.419], [0.0, 4.013, -1.419], [4.013, 8.027, -1.419], [4.013, 0.0, -1.419], [4.013, 4.013, -1.419], [0.0, 10.033, 0.0], [0.0, 2.007, 0.0], [0.0, 6.02, 0.0], [4.013, 10.033, 0.0], [4.013, 2.007, 0.0], [4.013, 6.02, 0.0], [2.007, 6.02, 1.419], [2.007, 10.033, 1.419], [2.007, 2.007, 1.419], [6.02, 6.02, 1.419], [6.02, 10.033, 1.419], [6.02, 2.007, 1.419], [2.007, 8.027, 2.838], [2.007, 12.04, 2.838], [2.007, 4.013, 2.838], [6.02, 8.027, 2.838], [6.02, 12.04, 2.838], [6.02, 4.013, 2.838], [4.013, 4.013, 4.257], [4.013, 8.027, 4.257], [4.013, 0.0, 4.257], [8.027, 4.013, 4.257], [8.027, 8.027, 4.257], [8.027, 0.0, 4.257], [4.012, 6.015, 5.641], [4.012, 10.027, 5.698], [4.012, 2.008, 5.705], [8.025, 6.015, 5.641], [8.025, 10.027, 5.698], [8.025, 2.008, 5.705], [6.018, 6.001, 7.03], [2.004, 6.001, 7.03], [2.005, 10.031, 7.126], [6.018, 10.031, 7.126], [2.005, 1.961, 7.147], [6.018, 1.961, 7.146], [6.016, 7.966, 8.482], [2.003, 7.966, 8.482], [2.003, 4.041, 8.511], [6.016, 4.041, 8.511], [2.003, 11.998, 8.606], [6.016, 11.998, 8.606], [8.023, 7.652, 9.905], [4.01, 7.652, 9.905], [8.023, 4.936, 9.92], [4.01, 4.936, 9.92], [4.01, 12.048, 10.054], [8.022, 12.048, 10.054], [2.003, 4.013, 11.064], [6.016, 4.013, 11.064], [4.008, 9.909, 11.438], [8.021, 9.909, 11.438], [2.001, 1.06, 12.334], [6.014, 1.06, 12.336], [6.014, 7.01, 12.382], [2.001, 7.011, 12.382], [4.009, 4.026, 12.628], [8.022, 4.026, 12.628], [2.001, 10.037, 12.751], [6.014, 10.036, 12.751], [4.008, 11.479, 14.11], [8.021, 8.58, 14.143], [8.021, 11.479, 14.11], [4.008, 8.58, 14.143], [4.007, 5.868, 14.242], [8.02, 5.868, 14.242], [8.021, 2.149, 14.229], [4.007, 2.149, 14.229], [6.014, 4.013, 15.453], [2.001, 4.013, 15.454], [2.0, 10.03, 15.776], [6.014, 10.03, 15.777], [6.014, 7.083, 15.655], [2.001, 7.084, 15.655], [2.001, 0.927, 15.632], [6.014, 0.927, 15.631], [4.006, 11.578, 17.194], [4.006, 5.442, 17.11], [8.02, 11.578, 17.194], [8.02, 5.442, 17.11], [4.006, 8.474, 17.195], [4.006, 2.557, 17.097], [8.02, 8.474, 17.195], [8.019, 2.557, 17.097], [1.999, 10.018, 18.674], [1.999, 3.999, 18.674], [6.013, 10.018, 18.674], [6.013, 3.999, 18.674], [1.999, 6.915, 18.677], [2.0, 1.084, 18.674], [6.013, 6.914, 18.677], [6.013, 1.084, 18.674], [4.006, 8.461, 20.156], [4.006, 2.558, 20.24], [8.02, 8.461, 20.156], [8.02, 2.558, 20.24], [4.006, 5.442, 20.253], [4.006, 11.563, 20.152], [8.02, 5.442, 20.253], [8.02, 11.563, 20.152]]}}, {"contact_face": "(100)", "contact_strains_percent": [-4.5, -4.5], "area_angstrom2": 64.4, "formula": "Ge60La16Pd40", "electron_barrier_eV": 0.25, "hole_barrier_eV": 0.4, "interface_energy_J_per_m2": -0.23, "k_mesh": [4, 4, 1], "largest_force_eV_per_angstrom": 0.073, "relaxation_settled": true, "thickest_mixed_layer_angstrom": 0.0, "contact_atoms": 56, "contact_atoms_over_3.6_angstrom_from_the_semiconductors": 44, "structure_from_the_learned_potential": {"lattice_angstrom": [[8.027, 0.0, 0.0], [0.0, 8.027, 0.0], [-2.018, -2.014, 37.285]], "species": ["Pd", "Pd", "Pd", "Pd", "Pd", "Pd", "Pd", "Pd", "Pd", "Pd", "Pd", "Pd", "La", "La", "La", "La", "Ge", "Ge", "Ge", "Ge", "Ge", "Ge", "Ge", "Ge", "Ge", "Ge", "Ge", "Ge", "Ge", "Ge", "Ge", "Ge", "Ge", "Ge", "Ge", "Ge", "Ge", "Ge", "Ge", "Ge", "Ge", "Ge", "Ge", "Ge", "Ge", "Ge", "Ge", "Ge", "Ge", "Ge", "Ge", "Ge", "Ge", "Ge", "Ge", "Ge", "Ge", "Ge", "Ge", "Ge", "Ge", "Ge", "Ge", "Ge", "Ge", "Ge", "Ge", "Ge", "Ge", "Ge", "Ge", "Ge", "Ge", "Ge", "Ge", "Ge", "La", "La", "La", "La", "Pd", "Pd", "Pd", "Pd", "Pd", "Pd", "Pd", "Pd", "Pd", "Pd", "Pd", "Pd", "Pd", "Pd", "Pd", "Pd", "La", "La", "La", "La", "Pd", "Pd", "Pd", "Pd", "Pd", "Pd", "Pd", "Pd", "Pd", "Pd", "Pd", "Pd", "La", "La", "La", "La"], "cartesian_positions_angstrom": [[4.023, 6.026, -14.32], [4.023, 2.01, -14.321], [6.062, 4.018, -14.276], [1.984, 8.031, -14.278], [6.062, 8.031, -14.278], [1.983, 4.018, -14.275], [8.036, 2.01, -14.256], [8.036, 6.024, -14.256], [6.088, 6.023, -12.358], [6.088, 2.011, -12.358], [1.952, 2.009, -12.357], [1.952, 6.022, -12.357], [4.022, 8.032, -12.047], [4.022, 4.018, -12.047], [8.036, 8.032, -11.667], [8.036, 4.019, -11.651], [5.487, 6.025, -9.942], [5.487, 2.011, -9.942], [2.56, 6.026, -9.941], [2.56, 2.012, -9.941], [5.935, 4.019, -8.559], [2.106, 4.019, -8.559], [5.936, 8.032, -8.559], [2.105, 8.033, -8.56], [8.033, 4.014, -7.213], [8.033, 8.027, -7.213], [4.019, 0.005, -7.023], [4.019, 4.019, -7.022], [4.014, 6.025, -5.638], [4.014, 2.011, -5.638], [0.001, 6.02, -5.736], [0.001, 2.007, -5.736], [6.02, 2.007, -4.257], [6.02, 6.02, -4.257], [2.007, 2.007, -4.257], [2.007, 6.02, -4.257], [6.02, 4.013, -2.838], [6.02, 8.027, -2.838], [2.007, 4.013, -2.838], [2.007, 8.027, -2.838], [0.0, 0.0, -1.419], [0.0, 4.013, -1.419], [4.013, 0.0, -1.419], [4.013, 4.013, -1.419], [0.0, 2.007, 0.0], [0.0, 6.02, 0.0], [4.013, 2.007, 0.0], [4.013, 6.02, 0.0], [2.007, 6.02, 1.419], [2.007, 2.007, 1.419], [6.02, 6.02, 1.419], [6.02, 2.007, 1.419], [2.007, 8.027, 2.838], [2.007, 4.013, 2.838], [6.02, 8.027, 2.838], [6.02, 4.013, 2.838], [4.013, 4.013, 4.257], [4.013, 0.0, 4.257], [8.027, 4.013, 4.257], [8.027, 0.0, 4.257], [4.01, 6.02, 5.738], [4.01, 2.006, 5.638], [8.023, 6.02, 5.738], [8.023, 2.006, 5.638], [2.002, 2.003, 7.02], [6.015, 2.003, 7.02], [6.016, 6.016, 7.213], [2.002, 6.016, 7.214], [6.013, 3.916, 8.559], [6.016, 0.088, 8.558], [2.0, 3.916, 8.559], [2.002, 0.089, 8.559], [8.019, 3.464, 9.938], [-0.005, 0.546, 9.937], [4.006, 3.464, 9.938], [4.009, 0.546, 9.937], [1.998, 6.012, 11.638], [6.011, 6.012, 11.642], [6.012, 1.998, 12.045], [1.998, 1.998, 12.043], [-0.01, 7.956, 12.35], [8.017, 4.067, 12.352], [4.003, 7.956, 12.35], [4.003, 4.067, 12.352], [-0.007, 6.012, 14.246], [4.008, 6.012, 14.246], [6.014, 7.985, 14.268], [6.014, 4.04, 14.271], [2.0, 7.984, 14.266], [2.0, 4.04, 14.269], [-0.008, 1.999, 14.312], [4.008, 1.999, 14.312], [4.006, 4.008, 16.491], [4.007, 8.02, 16.49], [-0.008, 4.008, 16.491], [-0.008, 8.02, 16.49], [2.0, 2.001, 16.463], [2.001, 6.014, 16.428], [6.014, 2.0, 16.471], [6.014, 6.014, 16.435], [4.012, 2.003, 18.643], [4.012, 6.016, 18.628], [-0.008, 2.003, 18.643], [-0.007, 6.016, 18.628], [2.002, 4.011, 18.631], [2.002, 8.019, 18.631], [6.016, 4.011, 18.646], [6.016, 8.019, 18.645], [4.009, 4.01, 20.784], [4.009, 8.021, 20.783], [-0.005, 4.01, 20.784], [-0.005, 8.021, 20.783], [2.003, 2.002, 20.815], [2.003, 6.015, 20.806], [6.016, 2.002, 20.851], [6.016, 6.015, 20.842]]}, "structure_relaxed_in_r2scan": {"lattice_angstrom": [[8.027, 0.0, 0.0], [0.0, 8.027, 0.0], [-2.018, -2.012, 37.371]], "species": ["Pd", "Pd", "Pd", "Pd", "Pd", "Pd", "Pd", "Pd", "Pd", "Pd", "Pd", "Pd", "La", "La", "La", "La", "Ge", "Ge", "Ge", "Ge", "Ge", "Ge", "Ge", "Ge", "Ge", "Ge", "Ge", "Ge", "Ge", "Ge", "Ge", "Ge", "Ge", "Ge", "Ge", "Ge", "Ge", "Ge", "Ge", "Ge", "Ge", "Ge", "Ge", "Ge", "Ge", "Ge", "Ge", "Ge", "Ge", "Ge", "Ge", "Ge", "Ge", "Ge", "Ge", "Ge", "Ge", "Ge", "Ge", "Ge", "Ge", "Ge", "Ge", "Ge", "Ge", "Ge", "Ge", "Ge", "Ge", "Ge", "Ge", "Ge", "Ge", "Ge", "Ge", "Ge", "La", "La", "La", "La", "Pd", "Pd", "Pd", "Pd", "Pd", "Pd", "Pd", "Pd", "Pd", "Pd", "Pd", "Pd", "Pd", "Pd", "Pd", "Pd", "La", "La", "La", "La", "Pd", "Pd", "Pd", "Pd", "Pd", "Pd", "Pd", "Pd", "Pd", "Pd", "Pd", "Pd", "La", "La", "La", "La"], "cartesian_positions_angstrom": [[4.021, 6.023, -14.368], [4.021, 2.004, -14.368], [6.065, 4.014, -14.29], [1.978, 8.027, -14.297], [6.064, 8.027, -14.296], [1.976, 4.014, -14.291], [8.034, 2.005, -14.242], [8.034, 6.024, -14.241], [6.097, 6.021, -12.348], [6.097, 2.007, -12.348], [1.946, 2.006, -12.35], [1.946, 6.021, -12.35], [4.021, 8.027, -12.193], [4.021, 4.013, -12.19], [8.035, 8.027, -11.752], [8.035, 4.014, -11.749], [5.415, 6.021, -9.958], [5.415, 2.006, -9.959], [2.623, 6.021, -9.959], [2.623, 2.005, -9.959], [5.918, 4.014, -8.551], [2.115, 4.013, -8.552], [5.916, 8.027, -8.548], [2.116, 8.026, -8.55], [8.029, 4.013, -7.198], [8.029, 8.027, -7.199], [4.016, 0.0, -7.009], [4.016, 4.013, -7.011], [4.014, 6.02, -5.631], [4.014, 2.007, -5.631], [0.001, 6.02, -5.736], [0.001, 2.006, -5.736], [6.02, 2.007, -4.257], [6.02, 6.02, -4.257], [2.007, 2.007, -4.257], [2.007, 6.02, -4.257], [6.02, 4.013, -2.838], [6.02, 8.027, -2.838], [2.007, 4.013, -2.838], [2.007, 8.027, -2.838], [0.0, 0.0, -1.419], [0.0, 4.013, -1.419], [4.013, 0.0, -1.419], [4.013, 4.013, -1.419], [0.0, 2.007, 0.0], [0.0, 6.02, 0.0], [4.013, 2.007, 0.0], [4.013, 6.02, 0.0], [2.007, 6.02, 1.419], [2.007, 2.007, 1.419], [6.02, 6.02, 1.419], [6.02, 2.007, 1.419], [2.007, 8.027, 2.838], [2.007, 4.013, 2.838], [6.02, 8.027, 2.838], [6.02, 4.013, 2.838], [4.013, 4.013, 4.257], [4.013, 0.0, 4.257], [8.027, 4.013, 4.257], [8.027, 0.0, 4.257], [4.012, 6.019, 5.733], [4.012, 2.006, 5.626], [8.025, 6.019, 5.733], [8.025, 2.006, 5.626], [2.005, 2.005, 7.001], [6.018, 2.005, 6.999], [6.018, 6.018, 7.192], [2.005, 6.018, 7.192], [6.016, 3.904, 8.537], [6.016, 0.106, 8.536], [2.003, 3.905, 8.538], [2.003, 0.105, 8.538], [8.022, 3.396, 9.942], [-0.005, 0.61, 9.941], [4.01, 3.396, 9.942], [4.01, 0.61, 9.941], [2.001, 6.014, 11.723], [6.014, 6.014, 11.723], [6.015, 2.001, 12.171], [2.001, 2.001, 12.17], [-0.007, 7.951, 12.325], [8.02, 4.078, 12.326], [4.008, 7.951, 12.325], [4.009, 4.078, 12.326], [-0.008, 6.015, 14.213], [4.011, 6.015, 14.214], [6.015, 7.985, 14.269], [6.015, 4.045, 14.27], [2.001, 7.984, 14.262], [2.002, 4.047, 14.263], [-0.008, 2.001, 14.34], [4.011, 2.001, 14.34], [4.008, 4.012, 16.454], [4.008, 8.018, 16.454], [-0.006, 4.012, 16.454], [-0.006, 8.018, 16.454], [2.001, 2.002, 16.51], [2.001, 6.015, 16.452], [6.014, 2.002, 16.534], [6.014, 6.015, 16.463], [4.008, 2.002, 18.682], [4.011, 6.015, 18.651], [-0.007, 2.002, 18.682], [-0.009, 6.015, 18.651], [2.0, 4.009, 18.651], [2.0, 8.021, 18.651], [6.014, 4.012, 18.683], [6.013, 8.019, 18.683], [4.011, 4.009, 20.879], [4.011, 8.022, 20.879], [-0.008, 4.009, 20.878], [-0.008, 8.022, 20.878], [2.001, 2.002, 20.828], [2.001, 6.015, 20.804], [6.014, 2.002, 20.886], [6.014, 6.016, 20.875]]}}, {"contact_face": "(110)", "contact_strains_percent": [1.3, -4.5], "area_angstrom2": 96.6, "formula": "Ge94La21Pd57", "electron_barrier_eV": 0.6, "hole_barrier_eV": 0.05, "interface_energy_J_per_m2": 0.11, "rough_electron_barriers_at_the_semiconductors_upper_and_lower_faces_from_the_field_in_its_middle_eV": [0.49, 0.71], "depth_of_the_deepest_atom_whose_bonding_differs_from_the_bulks_angstrom": 4.1, "k_mesh": [6, 2, 1], "largest_force_eV_per_angstrom": 0.101, "relaxation_settled": true, "thickest_mixed_layer_angstrom": 3.4, "contact_atoms": 78, "contact_atoms_over_3.6_angstrom_from_the_semiconductors": 37, "structure_from_the_learned_potential": {"lattice_angstrom": [[4.013, 4.013, 0.0], [-12.04, 12.04, 0.0], [-1.211, -1.393, 37.237]], "species": ["Pd", "Pd", "Pd", "Pd", "Pd", "Pd", "Pd", "Pd", "La", "Ge", "Ge", "La", "Ge", "La", "Ge", "La", "Pd", "Pd", "Pd", "Pd", "Pd", "Pd", "Ge", "Ge", "Ge", "Pd", "Pd", "Ge", "Pd", "Ge", "Ge", "Ge", "Ge", "Ge", "Ge", "Ge", "Ge", "Ge", "Ge", "Ge", "Ge", "Ge", "Ge", "Ge", "Ge", "Ge", "Ge", "Ge", "Ge", "Ge", "Ge", "Ge", "Ge", "Ge", "Ge", "Ge", "Ge", "Ge", "Ge", "Ge", "Ge", "Ge", "Ge", "Ge", "Ge", "Ge", "Ge", "Ge", "Ge", "Ge", "Ge", "Ge", "Ge", "Ge", "Ge", "Ge", "Ge", "Ge", "Ge", "Ge", "Ge", "Ge", "Ge", "Ge", "Ge", "Ge", "Ge", "Ge", "Ge", "Ge", "Ge", "Ge", "Ge", "Ge", "Ge", "Ge", "Ge", "Ge", "Ge", "Ge", "Ge", "Ge", "Ge", "Ge", "Ge", "La", "Ge", "Ge", "Ge", "Ge", "Ge", "Ge", "La", "Pd", "Ge", "La", "Pd", "Pd", "Pd", "La", "Ge", "Ge", "Ge", "La", "Pd", "Pd", "Pd", "Pd", "Pd", "Pd", "Pd", "Pd", "La", "La", "La", "La", "Pd", "Pd", "Pd", "Pd", "Pd", "Pd", "Pd", "Pd", "Pd", "Pd", "Pd", "Pd", "La", "La", "La", "La", "Pd", "Pd", "Pd", "Pd", "Pd", "Pd", "Pd", "Pd", "Pd", "Pd", "Pd", "Pd", "La", "La", "La", "La", "Pd", "Pd", "Pd", "Pd"], "cartesian_positions_angstrom": [[-5.864, 12.322, -15.429], [-7.75, 10.441, -15.389], [-4.7, 7.441, -15.348], [3.166, 3.281, -15.329], [-2.797, 9.331, -15.368], [-1.69, 4.419, -15.249], [0.213, 6.309, -15.247], [1.282, 1.4, -15.25], [-5.28, 9.903, -13.596], [-8.82, 9.317, -13.462], [-5.723, 6.348, -13.373], [-2.261, 6.847, -13.384], [-11.806, 12.262, -13.32], [-8.226, 13.003, -13.398], [-2.654, 3.286, -13.248], [0.823, 3.882, -13.289], [-7.213, 8.004, -11.977], [-10.09, 11.054, -11.944], [-0.884, 1.856, -11.816], [-4.416, 4.78, -11.784], [-4.517, 7.528, -11.343], [-5.894, 12.325, -11.358], [-3.185, 9.581, -11.303], [-7.695, 10.458, -11.351], [-0.04, 6.356, -11.184], [-1.622, 4.44, -11.18], [-8.782, 15.195, -10.957], [1.491, 1.409, -10.771], [-5.626, 9.877, -10.159], [-2.777, 6.233, -9.964], [-6.85, 14.038, -9.814], [1.894, 6.147, -9.716], [-5.548, 5.916, -9.563], [2.123, 3.892, -8.746], [-6.026, 11.834, -8.7], [-10.17, 12.084, -8.627], [-5.934, 8.123, -8.537], [-2.016, 4.22, -8.474], [-1.988, 7.913, -8.303], [-8.058, 12.03, -7.249], [0.092, 4.006, -7.212], [-4.029, 12.079, -7.204], [3.964, 4.047, -7.101], [-3.958, 3.942, -6.984], [-4.034, 8.083, -6.984], [-8.045, 10.057, -5.731], [-8.026, 14.03, -5.73], [-4.022, 6.018, -5.648], [-4.01, 10.124, -5.671], [-0.011, 2.038, -5.697], [0.037, 5.931, -5.655], [-2.007, 10.033, -4.257], [-6.02, 10.033, -4.257], [2.007, 6.02, -4.257], [-2.007, 6.02, -4.257], [-6.02, 14.047, -4.257], [2.007, 2.007, -4.257], [-6.02, 8.027, -2.838], [-6.02, 12.04, -2.838], [-2.007, 4.013, -2.838], [-2.007, 8.027, -2.838], [-10.033, 12.04, -2.838], [2.007, 4.013, -2.838], [0.0, 8.027, -1.419], [-4.013, 8.027, -1.419], [4.013, 4.013, -1.419], [0.0, 4.013, -1.419], [-4.013, 12.04, -1.419], [-8.027, 12.04, -1.419], [-4.013, 6.02, 0.0], [-4.013, 10.033, 0.0], [0.0, 2.007, 0.0], [0.0, 6.02, 0.0], [-8.027, 10.033, 0.0], [-8.027, 14.047, 0.0], [2.007, 6.02, 1.419], [-2.007, 6.02, 1.419], [-6.02, 14.047, 1.419], [2.007, 2.007, 1.419], [-2.007, 10.033, 1.419], [-6.02, 10.033, 1.419], [-2.007, 4.013, 2.838], [-2.007, 8.027, 2.838], [-10.033, 12.04, 2.838], [2.007, 4.013, 2.838], [-6.02, 8.027, 2.838], [-6.02, 12.04, 2.838], [4.013, 4.013, 4.257], [0.0, 4.013, 4.257], [-4.013, 12.04, 4.257], [-8.027, 12.04, 4.257], [0.0, 8.027, 4.257], [-4.013, 8.027, 4.257], [-0.045, 2.058, 5.664], [-0.015, 6.005, 5.74], [-7.974, 10.029, 5.702], [-8.074, 14.03, 5.665], [-4.011, 5.994, 5.666], [-4.052, 10.046, 5.708], [-2.002, 9.934, 7.087], [1.92, 2.089, 7.121], [-2.001, 2.072, 7.169], [-2.06, 5.924, 7.167], [-5.98, 9.966, 7.249], [-10.039, 10.231, 7.11], [-7.877, 12.138, 8.375], [2.563, 4.062, 8.482], [-5.411, 7.795, 8.537], [-2.253, 7.972, 8.541], [-10.91, 12.18, 8.561], [-2.179, 3.98, 8.68], [-4.973, 13.167, 9.213], [-4.306, 10.304, 9.867], [-0.249, 7.631, 10.102], [-7.164, 9.695, 11.043], [-0.645, 2.46, 10.967], [2.048, 3.819, 10.854], [-6.651, 12.36, 10.95], [-5.891, 7.594, 10.948], [-2.978, 6.042, 10.976], [0.258, 5.496, 11.167], [-1.908, 9.044, 11.376], [-8.431, 14.095, 11.328], [-9.719, 11.372, 11.506], [-3.841, 8.319, 12.748], [-8.79, 8.965, 12.954], [0.99, 7.098, 12.925], [-8.09, 16.029, 13.037], [-10.211, 13.924, 13.065], [-1.087, 4.883, 13.109], [-6.996, 10.972, 13.233], [-5.523, 6.346, 13.377], [-4.35, 10.569, 14.391], [-1.461, 7.533, 14.435], [1.461, 4.467, 14.418], [-7.498, 13.48, 14.472], [-0.568, 2.439, 14.406], [-9.544, 11.494, 14.52], [-6.423, 8.622, 14.519], [-3.334, 5.412, 14.584], [-0.934, 4.972, 16.044], [1.037, 6.961, 16.005], [-3.964, 7.973, 15.899], [-1.958, 9.956, 16.096], [-6.947, 11.056, 16.049], [-4.96, 13.034, 15.957], [-10.036, 14.012, 15.986], [-8.041, 16.006, 15.988], [-3.443, 5.474, 17.541], [-6.458, 8.512, 17.465], [-9.519, 11.514, 17.515], [-0.479, 2.454, 17.504], [-1.444, 7.471, 17.52], [-4.451, 10.509, 17.469], [-7.515, 13.533, 17.511], [1.535, 4.461, 17.524], [1.046, 6.96, 19.03], [-0.943, 4.965, 19.044], [-1.94, 9.988, 19.012], [-3.935, 8.004, 18.958], [-4.993, 13.006, 18.952], [-6.985, 11.023, 18.961], [-8.016, 16.023, 19.032], [-10.008, 14.03, 19.004], [-1.441, 7.473, 20.578], [-4.468, 10.498, 20.501], [-7.511, 13.523, 20.56], [1.535, 4.479, 20.621], [-3.44, 5.46, 20.579], [-6.472, 8.485, 20.475], [-9.526, 11.507, 20.533], [-0.478, 2.466, 20.597]]}, "structure_relaxed_in_r2scan": {"lattice_angstrom": [[4.013, 4.013, 0.0], [-12.04, 12.04, 0.0], [-1.212, -1.384, 37.261]], "species": ["Pd", "Pd", "Pd", "Pd", "Pd", "Pd", "Pd", "Pd", "La", "Ge", "Ge", "La", "Ge", "La", "Ge", "La", "Pd", "Pd", "Pd", "Pd", "Pd", "Pd", "Ge", "Ge", "Ge", "Pd", "Pd", "Ge", "Pd", "Ge", "Ge", "Ge", "Ge", "Ge", "Ge", "Ge", "Ge", "Ge", "Ge", "Ge", "Ge", "Ge", "Ge", "Ge", "Ge", "Ge", "Ge", "Ge", "Ge", "Ge", "Ge", "Ge", "Ge", "Ge", "Ge", "Ge", "Ge", "Ge", "Ge", "Ge", "Ge", "Ge", "Ge", "Ge", "Ge", "Ge", "Ge", "Ge", "Ge", "Ge", "Ge", "Ge", "Ge", "Ge", "Ge", "Ge", "Ge", "Ge", "Ge", "Ge", "Ge", "Ge", "Ge", "Ge", "Ge", "Ge", "Ge", "Ge", "Ge", "Ge", "Ge", "Ge", "Ge", "Ge", "Ge", "Ge", "Ge", "Ge", "Ge", "Ge", "Ge", "Ge", "Ge", "Ge", "Ge", "La", "Ge", "Ge", "Ge", "Ge", "Ge", "Ge", "La", "Pd", "Ge", "La", "Pd", "Pd", "Pd", "La", "Ge", "Ge", "Ge", "La", "Pd", "Pd", "Pd", "Pd", "Pd", "Pd", "Pd", "Pd", "La", "La", "La", "La", "Pd", "Pd", "Pd", "Pd", "Pd", "Pd", "Pd", "Pd", "Pd", "Pd", "Pd", "Pd", "La", "La", "La", "La", "Pd", "Pd", "Pd", "Pd", "Pd", "Pd", "Pd", "Pd", "Pd", "Pd", "Pd", "Pd", "La", "La", "La", "La", "Pd", "Pd", "Pd", "Pd"], "cartesian_positions_angstrom": [[-5.888, 12.307, -15.444], [-7.757, 10.443, -15.375], [-4.711, 7.434, -15.387], [3.149, 3.258, -15.327], [-2.828, 9.302, -15.387], [-1.689, 4.393, -15.253], [0.207, 6.282, -15.227], [1.287, 1.39, -15.235], [-5.257, 9.9, -13.638], [-8.86, 9.308, -13.504], [-5.741, 6.329, -13.45], [-2.272, 6.826, -13.436], [-11.83, 12.272, -13.356], [-8.192, 13.025, -13.417], [-2.711, 3.341, -13.256], [0.812, 3.908, -13.321], [-7.184, 8.013, -12.072], [-10.086, 11.053, -11.962], [-0.841, 1.902, -11.834], [-4.449, 4.798, -11.828], [-4.455, 7.533, -11.363], [-5.828, 12.316, -11.261], [-3.272, 9.68, -11.238], [-7.693, 10.403, -11.386], [-0.103, 6.393, -11.153], [-1.633, 4.44, -11.112], [-8.78, 15.268, -10.938], [1.538, 1.382, -10.754], [-5.656, 9.832, -10.132], [-2.775, 6.286, -9.961], [-6.876, 14.041, -9.824], [1.878, 6.126, -9.759], [-5.545, 5.921, -9.562], [2.121, 3.893, -8.719], [-6.012, 11.782, -8.668], [-10.158, 12.079, -8.599], [-5.959, 8.117, -8.471], [-2.019, 4.228, -8.486], [-2.01, 7.928, -8.275], [-8.049, 12.025, -7.228], [0.084, 3.998, -7.21], [-4.041, 12.056, -7.16], [3.964, 4.044, -7.081], [-3.962, 3.938, -6.994], [-4.043, 8.065, -6.949], [-8.046, 10.049, -5.713], [-8.024, 14.03, -5.718], [-4.023, 6.0, -5.638], [-4.01, 10.103, -5.641], [-0.012, 2.032, -5.687], [0.039, 5.93, -5.656], [-2.007, 10.033, -4.257], [-6.02, 10.033, -4.257], [2.007, 6.02, -4.257], [-2.007, 6.02, -4.257], [-6.02, 14.047, -4.257], [2.007, 2.007, -4.257], [-6.02, 8.027, -2.838], [-6.02, 12.04, -2.838], [-2.007, 4.013, -2.838], [-2.007, 8.027, -2.838], [-10.033, 12.04, -2.838], [2.007, 4.013, -2.838], [0.0, 8.027, -1.419], [-4.013, 8.027, -1.419], [4.013, 4.013, -1.419], [0.0, 4.013, -1.419], [-4.013, 12.04, -1.419], [-8.027, 12.04, -1.419], [-4.013, 6.02, 0.0], [-4.013, 10.033, 0.0], [0.0, 2.007, 0.0], [0.0, 6.02, 0.0], [-8.027, 10.033, 0.0], [-8.027, 14.047, 0.0], [2.007, 6.02, 1.419], [-2.007, 6.02, 1.419], [-6.02, 14.047, 1.419], [2.007, 2.007, 1.419], [-2.007, 10.033, 1.419], [-6.02, 10.033, 1.419], [-2.007, 4.013, 2.838], [-2.007, 8.027, 2.838], [-10.033, 12.04, 2.838], [2.007, 4.013, 2.838], [-6.02, 8.027, 2.838], [-6.02, 12.04, 2.838], [4.013, 4.013, 4.257], [0.0, 4.013, 4.257], [-4.013, 12.04, 4.257], [-8.027, 12.04, 4.257], [0.0, 8.027, 4.257], [-4.013, 8.027, 4.257], [-0.039, 2.052, 5.652], [-0.004, 6.005, 5.723], [-7.954, 10.029, 5.691], [-8.076, 14.029, 5.651], [-3.991, 6.002, 5.655], [-4.047, 10.04, 5.676], [-2.001, 9.95, 7.058], [1.941, 2.11, 7.1], [-1.991, 2.054, 7.148], [-2.044, 5.916, 7.148], [-5.936, 9.969, 7.243], [-10.042, 10.25, 7.107], [-7.848, 12.101, 8.312], [2.623, 4.058, 8.48], [-5.366, 7.795, 8.534], [-2.224, 7.983, 8.494], [-10.874, 12.211, 8.524], [-2.188, 3.97, 8.664], [-5.0, 13.101, 9.185], [-4.32, 10.298, 9.921], [-0.291, 7.632, 10.106], [-7.181, 9.631, 11.054], [-0.575, 2.481, 10.998], [2.056, 3.891, 10.863], [-6.699, 12.435, 10.967], [-5.864, 7.548, 10.942], [-2.935, 6.021, 10.939], [0.274, 5.534, 11.268], [-1.891, 9.043, 11.476], [-8.467, 14.159, 11.314], [-9.686, 11.346, 11.501], [-3.825, 8.282, 12.733], [-8.823, 8.946, 12.949], [0.985, 7.134, 12.936], [-8.076, 16.042, 13.033], [-10.198, 13.922, 13.066], [-1.11, 4.884, 13.127], [-7.006, 10.967, 13.176], [-5.513, 6.383, 13.418], [-4.356, 10.542, 14.415], [-1.47, 7.514, 14.495], [1.456, 4.486, 14.426], [-7.518, 13.49, 14.472], [-0.57, 2.454, 14.408], [-9.539, 11.484, 14.51], [-6.465, 8.648, 14.487], [-3.362, 5.417, 14.601], [-0.946, 4.984, 16.06], [1.042, 6.971, 16.018], [-4.013, 7.954, 15.904], [-1.988, 9.924, 16.119], [-6.956, 11.05, 16.016], [-4.974, 13.039, 15.946], [-10.04, 14.024, 15.971], [-8.034, 16.022, 15.963], [-3.453, 5.467, 17.554], [-6.479, 8.508, 17.457], [-9.52, 11.521, 17.502], [-0.482, 2.458, 17.509], [-1.452, 7.464, 17.557], [-4.47, 10.509, 17.475], [-7.522, 13.543, 17.508], [1.53, 4.468, 17.528], [1.044, 6.955, 19.058], [-0.95, 4.96, 19.069], [-1.955, 9.99, 19.023], [-3.951, 8.002, 18.984], [-5.0, 13.014, 18.971], [-6.998, 11.028, 18.967], [-8.01, 16.031, 19.039], [-10.01, 14.034, 19.016], [-1.452, 7.464, 20.598], [-4.485, 10.503, 20.503], [-7.514, 13.533, 20.554], [1.545, 4.468, 20.62], [-3.447, 5.449, 20.56], [-6.49, 8.492, 20.454], [-9.53, 11.514, 20.518], [-0.476, 2.467, 20.584]]}}], "notes_on_the_results": {"notes": ["at electron barriers under 0.28 eV the Fermi level is inside r²SCAN's own conduction band, whose electrons may hold the barrier up", "at hole barriers under 0.02 eV the Fermi level is inside r²SCAN's own valence band, whose holes may hold the barrier up", "in 2 of its 3 cells the two crystals have mixed, so the interface isn't abrupt: the barrier there is that of the mixed layer found, and not of the contact's own crystal and face, and the interface energy includes the heat of that reaction, as far as this thin cell and short search let it go", "the search could add or remove atoms at the chemical potentials given, as if from a reservoir, and the interface energy includes what that gained; had the two crystals been their only source, with pure elements left over, the same cells would give 0.34 J/m², or less if those elements reacted in turn"]}, "run_times": ["structure search with the learned potential PET-MAD, 5 runs (116 to 172 atoms): 473 to 1,081 s each on 16 vCPUs (AMD EPYC, Intel Xeon).", "r²SCAN relaxation in our DFT code, 3 runs (116 to 172 atoms): 226 to 385 s each on 16 vCPUs (Intel Xeon).", "r²SCAN single point in our DFT code (164 atoms): 223 s on 60 vCPUs (AMD EPYC).", "r²SCAN single point in our DFT code (116 atoms): 350 s on 16 vCPUs (Intel Xeon).", "r²SCAN single point in our DFT code (172 atoms): 613 s on 60 vCPUs (Intel Xeon)."]}